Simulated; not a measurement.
{"formula": "Hg2CdTeSe2", "space_group": "Cmc2_1", "property": "electronic permittivity and Born charges", "method": {"name": "HSE06 perturbation theory, with the ions held, on the structure from r²SCAN+rVV10", "program": "dft", "known_error": "In our tests of HSE06 on 19 crystals without moments, the electronic permittivity was typically 2% from the measured one, and at worst 35% too low."}, "notes": ["HSE06, or a U, can also open a gap in a crystal that is really a metal, and an insulator's response then doesn't apply to it.", "The structure's stability wasn't tested in HSE06.", "The remaining notes are on the crystal's structure and ground state.", "The ground state's two gaps alone don't show whether spin–orbit coupling has inverted the bands."], "caution": "Some of these results are doubtful; see the notes after them.", "values": {"electronic_permittivity": null, "refractive_index": null, "principal_refractive_indices": null, "birefringence": null, "reflectance_below_the_gap": null, "electronic_polarisability_Å3_per_formula_unit": null, "electronic_permittivity_tensor": null, "born_charges_e": null}, "structure": {"cell": {"a": 13.253, "b": 7.657, "c": 7.261}, "sites": [["Hg", "8b", 0.1714, 0.1624, 0], ["Cd", "4a", 0, 0.3137, 0.4726], ["Te", "4a", 0, 0.3329, 0.861], ["Se", "8b", 0.1694, 0.1632, 0.3675]], "relaxed_in": "r²SCAN+rVV10", "starting_structure": "a calculated one from the Alexandria database"}, "ground_state": {"method": "r²SCAN+rVV10", "program": "dft", "energy_above_hull_meV_per_atom": 43, "magnetic_order": "none"}, "notes_on_the_results": {"notes": ["The numbers that follow are only as calculated, and are too unsure to count as results. The response to a field didn't converge with the k-points of our usual mesh, and no finer one was run.", "Electronic permittivity ε∞, with the ions held: 8.67 along a, 8.71 along b and 8.84 along c, with a mean of 8.74. Well below the gap and above the vibrations, the mean gives a refractive index of 2.956, and the birefringence is 0.027.", "Born charges in e, as means over directions: Hg +2.92, Cd +2.33, Te −2.40, Se −2.88.", "The crystal has no gap in r²SCAN+rVV10, and a separate run found one of 0.46 eV in HSE06. Band gap in HSE06, with spin–orbit coupling: 0.29 eV, against 0.46 eV without it.", "Where the gap without exact exchange is narrow or closed, as it is here, HSE06's electronic permittivity can be far off.", "The remaining notes are on the crystal's structure and ground state.", "The ground state's bands, in r²SCAN+rVV10, touch or overlap only slightly, and that functional can close a real gap."]}, "run_times": {"this_property": ["HSE06 single point (12 atoms, 3×3×3 k-mesh): 51 s on 16 vCPUs (AMD EPYC).", "HSE06 DFPT permittivity and Born charges with their ground state (12 atoms, 3×3×3 k-mesh): 27 min on 32 vCPUs (AMD EPYC).", "Together these used 15 vCPU-hours."]}}